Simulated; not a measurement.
{"formula": "CuFeF5", "space_group": "P-1", "property": "magnetic ground state among collinear orders", "method": {"name": "r²SCAN+U (U = 3 eV on Cu and 2.5 eV on Fe)", "program": "dft", "known_error": "On oxides and halides with a U in our tests, it told rightly whether a magnet has a net moment or is an antiferromagnet in 158 of 184, missed measured ordered moments by 0.3 μB on average, and gave an order to 10 of 11 that really have none. Its competing phases and elements may have used one too. Put on one zero, their energies agreed within 0.13 meV per atom in nine of ten, but about one magnetic run in fifty ended in another state."}, "notes": ["The moments are spins alone, and a site's is that within a sphere whose radius is about 0.4 of its atom's shortest bond.", "A label such as F2 counts that element's sites, in the structure's order.", "In our tests on five chlorides and bromides, the gap in r²SCAN with a U was up to 1.5 eV too narrow. We have tested no fluoride, whose gap may be several eV too narrow.", "Where Cu is beyond divalent, the gap and the moments can be false: r²SCAN with a U gave both to LaCuO₃, whose films are paramagnetic metals (Wang et al., arXiv:2504.07369, 2025)."], "caution": "Some of these results are doubtful; see the notes after them.", "structure": {"cell": {"a": 3.833, "b": 4.948, "c": 5.222, "alpha": 93.35, "beta": 104.86, "gamma": 108.2}, "sites": [["Cu", "1a", 0, 0, 0], ["Fe", "1g", 0, 0.5, 0.5], ["F", "1h", 0.5, 0.5, 0.5], ["F", "2i", 0.063, 0.8185, 0.3033], ["F", "2i", 0.221, 0.7636, 0.8364]], "relaxed_in": "r²SCAN+U (U = 3 eV on Cu and 2.5 eV on Fe)", "starting_structure": "a calculated one, made by putting other elements into a structure from the Materials Project or the Crystallography Open Database and relaxing it with the learned potential PET-OMat"}, "values": {"magnetic_order": "antiferromagnetic", "kind_of_order_is_decided_in_this_method": true, "net_moment_μB_per_formula_unit": 0.0, "site_moments_μB": {"Cu": [0.78, -0.78], "Fe": [4.07, -4.07], "F2": [0.04, -0.04], "F3": [0.03, -0.03]}, "list_of_orders": [{"order": "the ground state's order (spins opposed in all of the Cu–Fe pairs at 3.48 Å, all at 3.67 Å, all of the Cu–Cu pairs at 3.84 Å, all of the Fe–Fe pairs at 3.84 Å and none of the Cu–Cu pairs at 4.88 Å)", "energy_meV_per_magnetic_atom": -85}, {"order": "spins opposed in none of the Cu–Fe pairs at 3.48 Å, all at 3.67 Å, all of the Cu–Cu pairs at 3.84 Å, all of the Fe–Fe pairs at 3.84 Å and all of the Cu–Cu pairs at 4.88 Å", "energy_meV_per_magnetic_atom": -69}, {"order": "spins opposed in half of the Cu–Fe pairs at 3.48 Å, all at 3.67 Å, half of the Cu–Cu pairs at 3.84 Å, half of the Fe–Fe pairs at 3.84 Å and half of the Cu–Cu pairs at 4.88 Å", "energy_meV_per_magnetic_atom": -62}, {"order": "Cu opposed to Fe (spins opposed in all of the Cu–Fe pairs at 3.48 Å, all at 3.67 Å, none of the Cu–Cu pairs at 3.84 Å, none of the Fe–Fe pairs at 3.84 Å and none of the Cu–Cu pairs at 4.88 Å)", "energy_meV_per_magnetic_atom": -56}, {"order": "parallel spins", "energy_meV_per_magnetic_atom": 0}]}, "ground_state": {"method": "r²SCAN+U", "program": "dft", "energy_above_hull_meV_per_atom": 30}, "notes_on_the_results": {"notes": ["By their coarse meshes of k-points, the list's energies can be several meV off.", "Spins are opposed in all of the Cu–Fe pairs at 3.49 Å and in all at 3.70 Å. The spins form alternating (1 0 −2) layers, 2.4 Å apart. The pairs that F bridges at over 140° are Cu–F–Fe at 3.70 Å (156°), all opposed; and Fe–F–Fe at 3.83 Å (180°), all opposed.", "This is the lowest state found from 15 collinear starts. The list's distances and energies, per Cu or Fe atom, are from rougher runs with fewer k-points, on the structure relaxed from parallel spins. With the two compared states relaxed and with the full k-points, this state lies 89 meV per Cu or Fe atom below parallel spins. The list leaves out further states, from −59 up.", "The electrons with a U may settle in several states, and this is the lowest that a search found in this cell."]}}